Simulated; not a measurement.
{"formula": "La2Zr2O5Se2", "space_group": "I4/mmm", "property": "lattice thermal conductivity", "of": {"temperature_K": 600}, "method": {"name": "the phonons' Boltzmann equation with three-phonon, four-phonon and isotope scattering, and wave-like tunnelling between branches, on forces from r²SCAN", "program": "The DFT code, phono3py 4.13 and FourPhonon 1.3, with our own scripts for the force constants", "known_error": "In our test of r²SCAN near 300 K on 7 crystals with such strongly damped phonons, it was typically a factor of 1.4 from the measured value, and mostly too low."}, "notes": ["The crystal is taken as perfectly ordered, and any mixing of its elements on one kind of site, as in a solid solution, would usually lower the conductivity, and greatly if their masses differ widely.", "The conductivity is a mean over directions, for the perfect lattice as it is at 0 K, whether or not that survives to this temperature.", "The force constants were fitted to the forces in 80 randomly displaced supercells, with Born charges found by perturbation theory with r²SCAN.", "The strongest bonds set the cubic forces' share, which says little of a loosely held atom.", "The carriers' medians are weighted by the heat that each mode carries, and that of the free path needn't be the product of the other two. These medians follow whichever modes still carry the heat, so more scattering can raise them.", "The carriers' speed along a direction is only its part that way, and the figures that name no direction are of the mean.", "Branches are counted from the lowest at each wavevector.", "The phonons' mesh has 726 wavevectors, and a listed mode's share of the heat is that of all its equivalent wavevectors together. The modes nearest Γ also stand for the longer waves that the mesh misses, so their shares, and those of the lowest frequencies, depend on the mesh.", "Tunnelling between branches is in the conductivity, and is left out of the shares of the heat and of the medians.", "Wavevectors q are in the reciprocal axes of the conventional cell.", "The remaining notes are on the crystal's structure and ground state.", "The gap in r²SCAN is typically 20 to 30% too narrow, by our tests."], "caution": "Some of these results are doubtful; see the notes after them.", "structure": {"cell": {"a": 4.078, "c": 24.887}, "sites": [["La", "4e", 0, 0, 0.3352], ["Zr", "4e", 0, 0, 0.0783], ["O", "2a", 0, 0, 0], ["O", "8g", 0, 0.5, 0.0995], ["Se", "4e", 0, 0, 0.2041]], "relaxed_in": "r²SCAN", "starting_structure": "a calculated one from the Alexandria database"}, "values": {"conductivity_W_per_m_K": 3.5, "conductivity_by_axis_W_per_m_K": {"a": 4.3, "b": 4.3, "c": 1.6}, "isotopically_pure_conductivity_W_per_m_K": 3.5, "conductivity_in_100_nm_grains_W_per_m_K": 2.7, "conductivity_by_axis_within_one_100_nm_grain_W_per_m_K": {"a": 3.5, "b": 3.5, "c": 1.1}, "frequency_below_which_heat_is_carried_in_100_nm_grains_cm-1": {"50%": 77, "90%": 313}, "percent_of_heat_by_the_lowest_three_branches_in_100_nm_grains": 46, "lattice_thermal_diffusivity_mm2_per_s": 1.6, "isochoric_heat_capacity_MJ_per_m3_K": 2.1, "heat_carriers": {"median_free_path_nm": 20, "median_speed_km_per_s": 2.7, "median_lifetime_ps": 5.7, "percent_of_heat_capacity_that_carries_half_the_heat": 1.3}, "heat_carriers_along_the_best_direction": {"median_speed_km_per_s": 2.2, "median_lifetime_ps": 5.3, "percent_of_heat_capacity_that_carries_half_the_heat": 1.0}, "heat_carriers_along_the_worst_direction": {"median_speed_km_per_s": 1.9, "median_lifetime_ps": 15, "percent_of_heat_capacity_that_carries_half_the_heat": 0.07}, "frequency_below_which_heat_is_carried_cm-1": {"50%": 60, "90%": 267}, "percent_of_heat_by_frequency_cm-1": {"0 to 50": 40, "50 to 100": 34, "100 to 150": 8, "150 to 200": 5, "200 to 250": 2, "250 to 300": 3, "300 to 350": 3, "350 to 400": 2, "over 400": 4}, "percent_of_heat_by_branch": {"1": 19, "2": 22, "3": 16, "4": 10, "5": 7, "6": 4, "7 to 33": 22}, "modes_that_carry_the_most_heat": [{"branch": 3, "at": "q = (1/11, 0, 1/3)", "equivalent_wavevectors": 8, "frequency_cm-1": 48, "speed_km_per_s": 5.4, "lifetime_ps": 12, "percent_of_heat": 4.3}, {"branch": 1, "at": "q = (1/11, 0, 0)", "equivalent_wavevectors": 4, "frequency_cm-1": 20, "speed_km_per_s": 2.8, "lifetime_ps": 63, "percent_of_heat": 3.9}, {"branch": 3, "at": "q = (1/11, 0, 0)", "equivalent_wavevectors": 4, "frequency_cm-1": 45, "speed_km_per_s": 5.7, "lifetime_ps": 14, "percent_of_heat": 3.6}, {"branch": 2, "at": "q = (1/11, 0, 1/3)", "equivalent_wavevectors": 8, "frequency_cm-1": 31, "speed_km_per_s": 3.6, "lifetime_ps": 18, "percent_of_heat": 2.9}, {"branch": 1, "at": "q = (0, 0, 1/3)", "equivalent_wavevectors": 2, "frequency_cm-1": 11, "speed_km_per_s": 2.4, "lifetime_ps": 250, "percent_of_heat": 2.6}, {"branch": 2, "at": "q = (0, 0, 1/3)", "equivalent_wavevectors": 2, "frequency_cm-1": 11, "speed_km_per_s": 2.4, "lifetime_ps": 250, "percent_of_heat": 2.6}, {"branch": 2, "at": "q = (1/11, 1/11, 1/3)", "equivalent_wavevectors": 8, "frequency_cm-1": 38, "speed_km_per_s": 3.1, "lifetime_ps": 22, "percent_of_heat": 2.3}, {"branch": 2, "at": "q = (1/11, 0, 0)", "equivalent_wavevectors": 4, "frequency_cm-1": 29, "speed_km_per_s": 3.7, "lifetime_ps": 18, "percent_of_heat": 1.9}], "heat_capacity_weighted_anharmonic_linewidth_percent_of_frequency": 5.1, "cubic_forces_at_classical_thermal_displacements_percent_of_harmonic": 22, "four_phonon_percent_of_heat_carrying_phonons_scattering": 12, "tunnelling_percent_of_conductivity": 11}, "ground_state": {"method": "r²SCAN", "program": "dft", "energy_above_hull_meV_per_atom": 15, "magnetic_order": "none"}, "notes_on_the_results": {"notes": ["The conductivity would be 14% higher without four-phonon scattering, and 1% lower in the relaxation-time approximation.", "Our own correction for the longest sound waves, which phono3py's mesh samples poorly, gives 10% of the conductivity.", "The grains' walls are taken to scatter every phonon. The conductivity in grains includes 0.37 W/(m K) of tunnelling, which was calculated again with the walls' scattering added to the modes' widths. The values by axis within one grain include tunnelling.", "Tunnelling isn't calculated again for the mean values without four-phonon scattering and with one isotope of each element, but is held at 0.37 W/(m K).", "By the fitted force constants, the lowest optical mode at Γ is 48 cm⁻¹, moving the atoms mostly perpendicular to c, with 46% of its kinetic energy on La, 27% on Zr and 17% on Se; and the lowest mode of the waves that double the cell, at the zone-boundary point q = (0, 0, 1), is 26 cm⁻¹, moving the atoms mostly perpendicular to c, with 43% of its kinetic energy on La, 26% on Se and 22% on Zr. Under 40 cm⁻¹ the fit can be off by tens of cm⁻¹, and can hide a weak instability. A mode can be low because its atoms are heavy, so these shares needn't show which atom is held most loosely.", "At 600 K its phonons are strongly damped. Heat then also shifts their frequencies, which is left out, and can change the value by a third or more.", "A separate calculation of its harmonic spectrum, by frozen waves, found no imaginary mode at its own wavevectors."]}, "run_times": {"this_property": ["Drawing of randomly displaced supercells: 1 s on 4 vCPUs (AMD EPYC).", "r²SCAN single point, 82 runs: from 7 s (33 atoms, 3 k-points) to 34 s (55 atoms, 4 k-points) on 4 vCPUs (AMD EPYC), summing to 26 min.", "r²SCAN single point, 2 runs (55 atoms, 2×2×2 k-mesh): 13 to 14 s each on 16 vCPUs (AMD EPYC).", "r²SCAN DFPT permittivity and Born charges with their ground state (11 atoms, 100 k-points, further k-points of its own for the field's response): 17 s on 16 vCPUs (AMD EPYC).", "phono3py and FourPhonon, phonon Boltzmann transport with three-phonon scattering and randomly sampled four-phonon processes, after a fit of force constants to given forces (11 atoms, 726 three-phonon q-points): 2.9 min on 16 vCPUs (Intel Xeon).", "Together these used 2.7 vCPU-hours."]}}